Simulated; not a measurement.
{"formula": "Rb4YNp3S8", "space_group": "R-3m", "property": "orbital make-up of the electronic states", "method": {"name": "r²SCAN+rVV10, with Löwdin's projections of the states", "program": "our DFT code", "known_error": "In our tests on 61 crystals, our DFT code and VASP agreed within 0.05 eV on a centre and 1 point on a share nine times in ten, but another choice of orbitals often changes a share by 10 to 60% of itself, and typically moves a centre by 0.1 eV, or by 0.3 for an early metal's d and 0.7 for a metal's p."}, "notes": ["Our DFT code projects the states on free atoms' orbitals, made orthogonal by Löwdin's method, and our own script averages over energy, so counts and shares are approximate.", "A shell's centre is the mean energy of the middle 80% of its filled states, over all its element's atoms, and its marks are the means around their 10% and 90% points. Its count includes its share of the bonds, so a formally empty shell has one too.", "Energies are from the valence-band top, and states are counted down to −12 eV, or −17 for Rb 4p, Y 4d, Np 6d and S 3p. A shell may have gaps between its marks, so its centre is a mean and needn't be a level. Weight in a distant band can pull a mark far out, and the centre too.", "In reality the 5f states of Np are much changed by spin–orbit coupling and by correlation, which are left out, so their figures are only a rough guide.", "The shares of the highest filled and the lowest empty state are means over any states that are degenerate with them. Those within 0.3 eV can differ, since a flatter band nearby can outweigh that state.", "The rest of the states lies in shells that aren't named, such as most elements' outer s, or in no orbital, as between the atoms. Most metals' empty p shells aren't projected on, so their neighbours' counts and shares take in part of that weight.", "The d shells of Y and Np are wide enough to take in part of the neighbours' states, so their weight in the filled states can be too high.", "These states are calculated without spin–orbit coupling, which would split Rb 4p.", "The remaining notes are on the crystal's structure and ground state.", "A partly filled 5f shell has several states in r²SCAN, and a calculation can end in one that is up to 0.1 eV per atom above the lowest, with another gap and another ranking of the magnetic orders.", "The ground state's moments on neptunium are the spins alone, without the orbital moments that spin–orbit coupling brings. The real moments on neptunium, and their order, may be quite different, or they may vanish.", "r²SCAN puts the filled 5f levels of neptunium too high and the empty ones too low, so the real gap may be much wider than r²SCAN's.", "The ground state's two gaps alone don't show whether spin–orbit coupling has inverted the bands.", "With spin–orbit coupling a gap in r²SCAN+rVV10 is usually too narrow, unless the bands are inverted, so it needn't be nearer the real one than the gap without.", "r²SCAN+rVV10 can choose the wrong magnetic order, or give one to a crystal that really has none."], "caution": "The crystal's structure or ground state is in some doubt; see the notes after the results.", "values": {"filled_shells": {"Rb 4p": {"electrons_per_atom": 6.0, "centre_eV": -11.97, "lower_mark_eV": -12.6, "upper_mark_eV": -11.7}, "Y 4d": {"electrons_per_atom": 1.7, "centre_eV": null, "lower_mark_eV": null, "upper_mark_eV": -2.4}, "Np 6d": {"electrons_per_atom": 1.9, "centre_eV": null, "lower_mark_eV": null, "upper_mark_eV": -2.7}, "Np 5f": {"electrons_per_atom": 4.2, "centre_eV": -0.68, "lower_mark_eV": -2.2, "upper_mark_eV": -0.3}, "S 3p": {"electrons_per_atom": 4.8, "centre_eV": -3.28, "lower_mark_eV": -4.3, "upper_mark_eV": -2.5}}, "shares_within_0.3_eV_of_the_valence_band_top_percent": {"Np 5f": 81, "S 3p": 14, "Np 6d": 3, "Y 4d": 1, "the rest": 1}, "shares_within_0.3_eV_of_the_conduction_band_bottom_percent": {"Np 6d": 51, "Y 4d": 14, "S 3p": 9, "Np 5f": 7, "the rest": 20}, "shares_of_the_highest_filled_state_percent": {"Np 5f": 78, "S 3p": 21, "the rest": 1}, "shares_of_the_lowest_empty_state_percent": {"Np 6d": 60, "Y 4d": 12, "S 3p": 7, "the rest": 21}, "other_spins_edge_below_the_valence_band_top_eV": 2.18, "other_spins_edge_above_the_conduction_band_bottom_eV": 0.36, "top_and_bottom_have_opposite_spins": false}, "structure": {"cell": {"a": 8.287, "c": 22.776}, "sites": [["Rb", "3a", 0, 0, 0], ["Rb", "9e", 0.5, 0, 0], ["Y", "3b", 0, 0, 0.5], ["Np", "9d", 0.5, 0, 0.5], ["S", "6c", 0, 0, 0.2322], ["S", "18h", 0.1637, 0.8363, 0.5652]], "relaxed_in": "r²SCAN+rVV10", "starting_structure": "a calculated one from the Alexandria database"}, "ground_state": {"method": "r²SCAN+rVV10", "program": "our DFT code", "energy_above_hull_meV_per_atom": 0, "magnetic_order": "ferromagnetic", "kind_of_order_is_decided_in_this_method": false}, "notes_on_the_results": {"notes": ["Part of Y 4d lies far down, among the s bands, which pull its lower mark down to −12.5 eV, and can pull its centre too, which comes out at −4.36 eV, so neither is given as a value.", "Part of Np 6d lies far down, among the s bands, which pull its lower mark down to −13.1 eV, and can pull its centre too, which comes out at −4.98 eV, so neither is given as a value.", "The highest energy at which Rb 4p holds most of the states is −11.43 eV, and the next band begins 6.45 eV above that.", "The remaining notes are on the crystal's structure and ground state.", "The magnetic order is undecided, since the lowest states are too close to rank with confidence.", "The gap depends on the order: in r²SCAN+rVV10 and on the same k-points, another state, with opposed spins and no net moment, has a gap that is 0.14 eV wider."]}, "run_times": {"this_property": ["Our DFT code, r²SCAN+rVV10 single point with density of states (16 atoms, 5×5×5 k-mesh, 8×8×8 k-mesh for the density of states, spin-polarised): 2.3 min on 16 vCPUs (Intel Xeon)."]}}